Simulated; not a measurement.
{"formula": "SnP2O6", "space_group": "Cc", "property": "lattice thermal conductivity", "of": {"temperature_K": 600}, "method": {"name": "the phonons' Boltzmann equation with three-phonon, four-phonon and isotope scattering, and wave-like tunnelling between branches, on forces from r²SCAN", "program": "The DFT code, phono3py 4.13 and FourPhonon 1.3, with our own scripts for the force constants", "known_error": "In our tests near 300 K, some in PBEsol, crystals that were too anharmonic for this method or had imaginary modes came out at 0.3 to 4 times the measured value."}, "notes": ["The crystal is taken as perfectly ordered, and any mixing of its elements on one kind of site, as in a solid solution, would usually lower the conductivity, and greatly if their masses differ widely.", "An element's sites are numbered in the order in which the structure lists them.", "Wavevectors q are in the reciprocal axes of the conventional cell.", "The values leave out spin–orbit coupling.", "The remaining notes are on the crystal's structure and ground state.", "The gap in r²SCAN is typically 20 to 30% too narrow, by our tests."], "caution": "Some of these results are doubtful; see the notes after them.", "structure": {"cell": {"a": 12.898, "b": 6.93, "c": 8.568, "beta": 126.88}, "sites": [["Sn", "4a", 0, 0.1336, 0], ["P", "4a", 0.0762, 0.3701, 0.6307], ["P", "4a", 0.2125, 0.3552, 0.4517], ["O", "4a", 0.0268, 0.1739, 0.6203], ["O", "4a", 0.1335, 0.1961, 0.3103], ["O", "4a", 0.1542, 0.4387, 0.8542], ["O", "4a", 0.1994, 0.3562, 0.6237], ["O", "4a", 0.3547, 0.3541, 0.5487], ["O", "4a", 0.4867, 0.0241, 0.4964]], "relaxed_in": "r²SCAN", "starting_structure": "a calculated one from the Open Quantum Materials Database"}, "values": {"conductivity_W_per_m_K": null}, "ground_state": {"method": "r²SCAN", "program": "dft", "energy_above_hull_meV_per_atom": 27, "magnetic_order": "none"}, "notes_on_the_results": {"notes": ["The conductivity isn't settled, since the calculation gives its phonons a mean width of 30.2% of their frequencies, counting none as over 100%, which is too wide for the method, whose limit is 8%. That width may be the method's error, since the crystal has stiff bonds, with phonons up to 1329 cm⁻¹, and where such bonds swing, as in a molecular ion, this method can overstate four-phonon scattering. Without four-phonon scattering, whose calculated rates are unsure once they are so high, the mean width would be 7.8%. The fitted force constants give no imaginary phonon.", "The solution itself came to 1.07 W/(m K), as a mean over directions. That and the figures below may be far off, and count as no values. In our tests, crystals that were too anharmonic mostly came out at 0.4 to 0.9 times their measured conductivities, but CuI at 4 times. The force constants were fitted to the forces in 142 randomly displaced supercells, with Born charges found by perturbation theory with r²SCAN.", "By direction, the solution came to 1.09 W/(m K) along a, 1.07 along b and 1.10 along c, and its principal values are 1.04, 1.07 and 1.11. The lowest lies 20° from the normal to b and c.", "The heat capacity is 2.08 MJ/(m³ K). In displacements as large as classical thermal motion's, the cubic forces are 19% of the harmonic ones. The strongest bonds set that figure, which says little of a loosely held atom. Over all the modes, most of which carry little heat, the phonons' widths are on average 30.2% of their frequencies, and would be 7.8% without four-phonon scattering. Four-phonon collisions make 58% of the scattering of those that carry the heat.", "Half of the heat is carried by phonons below 263 cm⁻¹, and nine tenths below 979, in a spectrum that reaches 1329 and whose widest gap runs from 771 to 890. Half is carried by free paths of over 0.24 nm, in modes that hold 9.1% of the heat capacity. Half is carried by phonons that are faster than 1.6 km/s, and half by those that live longer than 0.16 ps. These medians follow whichever modes still carry the heat, so more scattering can raise them.", "By frequency, in steps of 200 cm⁻¹ from zero, the shares of the heat are 40, 21, 15, 5, 9 and 5%, with 5% above 1200. By branch, counted from the lowest at each wavevector, the first 6 carry 9, 9, 4, 2, 3 and 1%, and the other 48 together 72%.", "These are the 8 modes with the largest shares of the heat on this mesh of 490 wavevectors, each with its number of equivalent wavevectors, its frequency, speed and lifetime, and their joint share: branch 3 at q = (0, 0, 1/7), ×2, 23 cm⁻¹, 3.9 km/s, 1.1 ps, 1.5%; branch 2 at q = (0, 0, 1/7), ×2, 14 cm⁻¹, 2.6 km/s, 2.4 ps, 1.4%; branch 1 at q = (1/5, 0, −1/7), ×2, 10 cm⁻¹, 2.7 km/s, 2.0 ps, 1.2%; branch 2 at q = (1/5, 0, 0), ×2, 13 cm⁻¹, 1.9 km/s, 3.3 ps, 1.0%; branch 1 at q = (0, 1/7, 0), ×2, 10 cm⁻¹, 1.6 km/s, 3.2 ps, 0.9%; branch 2 at q = (1/5, 1/7, −1/7), ×4, 27 cm⁻¹, 3.3 km/s, 0.47 ps, 0.8%; branch 2 at q = (0, 1/7, 0), ×2, 14 cm⁻¹, 2.0 km/s, 1.8 ps, 0.8%; branch 1 at q = (1/5, 0, 0), ×2, 10 cm⁻¹, 1.9 km/s, 2.3 ps, 0.7%. The modes nearest Γ also stand for the longer waves that the mesh misses, so their shares, and those of the lowest frequencies, depend on the mesh. The four-phonon rates are sampled at random, so the lifetime and share of a mode that is scattered mostly that way can be far off.", "It would be 32% higher without four-phonon scattering, the same with one isotope of each element, and the same by relaxation times, which treat every collision as resisting the flow. Tunnelling between modes gives 90% of it, or 0.96 W/(m K), which is left out of the shares of the heat above. In grains of 100 nm, whose walls scatter every phonon, it is 1.07 W/(m K), or 100% as much. That includes 0.96 W/(m K) of tunnelling, which was calculated again with the walls' scattering added to the modes' widths. Of the heat in those grains, tunnelling aside, half is carried below 270 cm⁻¹ and nine tenths below 980, and the lowest three branches carry 21%. With tunnelling, the conductivity within such a grain is 1.09 W/(m K) along a, 1.07 along b and 1.10 along c. Tunnelling isn't calculated again for the mean values without four-phonon scattering and with one isotope of each element, but is held at 0.96 W/(m K).", "By the fitted force constants, the lowest optical mode at Γ is 45 cm⁻¹, moving the atoms mostly along b, with 51% of its kinetic energy on Sn, 38% on O (15% on O1) and 11% on P; and the lowest mode of the waves that double the cell, at the zone-boundary point q = (1, 0, 0), is 21 cm⁻¹, with 47% of its kinetic energy on Sn, 34% on O (10% on O2) and 19% on P. Under 40 cm⁻¹ the fit can be off by tens of cm⁻¹, and can hide a weak instability. A mode can be low because its atoms are heavy, so these shares needn't show which atom is held most loosely.", "At 600 K its phonons are strongly damped. Heat then also shifts their frequencies, which is left out, and can change the value by a third or more. The widths and the four-phonon share may be too high, and the conductivity too low, since the crystal has stiff bonds, with phonons up to 1329 cm⁻¹, and where such bonds swing, as in a molecular ion, this method can overstate four-phonon scattering.", "A separate calculation of its harmonic spectrum, by frozen waves, found no imaginary mode at its own wavevectors.", "The remaining notes are on the crystal's structure and ground state.", "Another structure of this formula, one from the Materials Project in space group Pbca, lies 12 meV per atom below the crystal."]}, "run_times": {"this_property": ["Drawing of randomly displaced supercells: 3 s on 4 vCPUs (AMD EPYC).", "r²SCAN single point, 92 runs: from 5 s (72 atoms, 4 k-points) to 30 s (90 atoms, 2×2×2 k-mesh) on 16 vCPUs, summing to 17 min.", "r²SCAN single point, 54 runs: from 9 s (54 atoms, 4 k-points) to 17 s (72 atoms, 2 k-points) on 4 vCPUs, summing to 11 min.", "r²SCAN DFPT permittivity and Born charges with their ground state (18 atoms, 36 k-points, further k-points of its own for the field's response): 9 s on 16 vCPUs (AMD EPYC).", "phono3py and FourPhonon, phonon Boltzmann transport with three-phonon scattering and randomly sampled four-phonon processes, after a fit of force constants to given forces (18 atoms, 490 three-phonon q-points): 13 min on 16 vCPUs (AMD EPYC).", "Together these used 8.9 vCPU-hours."]}}